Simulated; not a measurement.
{"property": "migration barrier of a dopant or an impurity", "host": "Ag", "host_structure": "fcc", "guest": "Mn", "defect": "Mn on a site of Ag, paired with a vacancy of Ag", "definition": "The highest point of the lowest path that was found on which the guest can travel without end in at least one direction, counted from the defect's lowest form (a form is a relaxed local minimum). As for diffusion in equilibrium, the path needn't pass through that form, though a guest that starts there has to get out of it first. Only paths on which the vacancy stays within 4.2 Å of the guest's site count, so the path has any way that the vacancy needs round the guest as well as their exchange. It leaves out the energy to form the vacancy.", "method": "Plane-wave PAW DFT in our DFT code, on the host's r²SCAN lattice, with the supercell fixed and all atoms free. Forms were relaxed from many starts and joined by climbing-image elastic bands, in r²SCAN at 420 eV, in 108 sites with 2×2×2 k-points. In all it took 7 relaxations and 9 bands in r²SCAN. r²SCAN's barrier is from single points on the deciding structures, at 520 eV with 4×4×4 k-points. The moments were free, from one start in which none was reversed. There is no zero-point, thermal, spin–orbit or added dispersion term.", "known_errors": "r²SCAN missed 10 measured activation energies of solutes in Cu and Al by 0.23 eV on average (at worst 0.56 too low). No other host was checked. The search can miss a lower form or path. A second one, with other random starts and twice the effort, moved 3 of 97 barriers by over 0.1 eV. VASP, on the same structures, came within 0.02 eV of 18 r²SCAN barriers of closed-shell defects in hosts with a gap, on average, and 0.11 at worst.", "migration_barrier_eV": {"r2SCAN": 0.63}, "r2SCAN_barrier_is_for_travel": "in all three dimensions", "highest_hop_in_which_the_guest_moves": {"top_over_the_lowest_form_eV": {"r2SCAN": 0.59}, "top_over_its_own_lower_end_in_r2SCAN_as_relaxed_eV": 0.55}, "diffusion_by_thermal_vacancies": {"about": "The activation energy is the formation energy, less the binding (positive if they attract), plus the migration barrier, all in r²SCAN.", "r2SCAN_vacancy_formation_eV": 0.86, "r2SCAN_binding_of_the_lowest_pair_eV": 0.02, "r2SCAN_activation_energy_eV": 1.47}, "directions": {"about": "These are r²SCAN's as relaxed, and those by extent count from form A. Directions and planes are in the conventional cell, and stand for their equivalents, which together may span more dimensions than one path does. All but the lowest had a lighter search, and so are upper bounds.", "r2SCAN_barriers_by_extent_of_travel_eV": {"in all three dimensions": 0.61}}, "path": {"about": "Structures and energies here are r²SCAN's as relaxed, before the final single points, and energies count from form A. A letter stands for all of a form's copies by symmetry, and a hop may be taken either way. Up to five of the lowest forms are listed, with those on the path. Other atoms than those named may lie well off their sites.", "forms": {"A": {"r2SCAN_energy_eV": 0.0, "is": "Mn on a site of Ag, with a site of Ag empty 4.1 Å from its own. Nearest to the guest are 12 Ag at 2.88 to 2.89 Å."}, "B": {"r2SCAN_energy_eV": 0.05, "is": "Mn on a site of Ag, with a site of Ag empty 2.9 Å from its own. Nearest to the guest are 11 Ag at 2.85 to 2.92 Å."}}, "hops": [{"hop": 1, "between": ["B", "A"], "largest_moves": "Ag by 2.8 Å", "r2SCAN_energies_along_it_eV": [0.05, 0.16, 0.4, 0.61, 0.57, 0.37, 0.11, 0.0], "is_the_highest": true}, {"hop": 2, "between": ["B", "B"], "largest_moves": "Mn by 2.8 Å", "r2SCAN_energies_along_it_eV": [0.05, 0.16, 0.4, 0.6, 0.57, 0.4, 0.16, 0.05]}], "a_sequence_of_hops_that_repeats": [1, 2, 1], "at_the_highest_saddle": "Nearest to the guest are 12 Ag at 2.81 to 3.12 Å."}, "r2SCAN_as_relaxed_by_sites_in_the_supercell_eV": {"108": 0.61}, "structures": {"about": "The cells are the host's r²SCAN ones. The atoms are those within 4.5 Å of the guest, in Å from it, as r²SCAN relaxed them. The saddle needn't lie beside the lowest form.", "space_group": "Fm-3m (225)", "conventional_cell_ang": [[4.104, 0.0, 0.0], [0.0, 4.104, 0.0], [0.0, 0.0, 4.104]], "supercell_ang": [[0.0, -12.311, 0.0], [-12.311, 0.0, 0.0], [0.0, 0.0, -12.311]], "lowest_form": ["Mn 0.00 0.00 0.00", "Ag 0.00 -2.04 -2.03", "Ag -2.06 0.00 -2.01", "Ag -2.06 0.00 2.01", "Ag -2.06 -2.01 0.00", "Ag -2.06 2.01 0.00", "Ag 0.00 -2.03 2.04", "Ag 0.00 2.04 2.03", "Ag 0.00 2.04 -2.03", "Ag 2.05 0.00 -2.04", "Ag 2.05 2.04 0.00", "Ag 2.05 0.00 2.04", "Ag 2.05 -2.04 0.00", "Ag 0.01 0.00 -4.10", "Ag 0.01 -4.11 0.00", "Ag 0.01 4.11 0.00", "Ag 0.01 0.00 4.11", "Ag 4.12 0.00 0.00"], "highest_saddle": ["Mn 0.00 0.00 0.00", "Ag -1.99 -1.98 0.00", "Ag 0.06 1.98 2.03", "Ag 0.06 1.98 -2.03", "Ag 2.12 1.97 0.00", "Ag -1.89 -0.09 -2.21", "Ag -1.89 -0.09 2.21", "Ag 0.11 -2.10 -2.03", "Ag 0.11 -2.10 2.03", "Ag 2.13 -0.05 -2.02", "Ag 2.13 -0.05 2.02", "Ag 2.14 -2.08 0.00", "Ag -2.98 0.95 0.00", "Ag 0.06 4.00 0.00", "Ag 0.08 -4.15 0.00", "Ag 0.15 -0.07 -4.15", "Ag 0.15 -0.07 4.15", "Ag 4.24 -0.04 0.00"]}, "warnings_in_any_run_including_those_set_aside": {"cutoff_below_recommended": "The cutoff of 420 eV is below the recommended 500 eV."}, "run_times": ["a stretch of the search, which is many r²SCAN relaxations and elastic bands, in our DFT code, 2 runs (107 atoms): 3,509 to 6,939 s each on 32 vCPUs (Intel Xeon).", "r²SCAN single point, at the higher cutoff and on the finer mesh, in our DFT code, 5 runs (107 atoms): 602 to 735 s each on 32 vCPUs (AMD EPYC).", "r²SCAN relaxation and single point of a cell without the pair, in our DFT code, 2 runs (107 to 108 atoms): 594 to 624 s each on 16 vCPUs (AMD EPYC).", "r²SCAN relaxation and single point of a cell without the pair, in our DFT code (108 atoms): 855 s on 32 vCPUs (AMD EPYC)."]}